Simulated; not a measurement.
{"formula": "BiNb4Se8", "space_group": "Imm2", "property": "relaxed structure and formation energy", "method": {"name": "r²SCAN", "program": "our DFT code", "known_error": "On compounds other than oxides and halides in our tests, it missed measured formation enthalpies by 0.06 eV per atom and volumes by 1.6% on average. Its competing phases and elements may have used any of our builds. Put on one zero, their energies agreed within 0.13 meV per atom in nine of ten, but about one magnetic run in fifty ended in another state."}, "notes": ["A learned potential took the relaxation's first steps, and DFT finished it. No distortion of lower symmetry was looked for, except any that an order of spins or orbitals brings, so the crystal may be unstable against one.", "The values with spin–orbit coupling rest on a further run, with no atom moved and the spins started along c. All the others leave it out. In our tests on six compounds, our DFT code and VASP differed by 0.01 eV per atom on average in the coupling's effect on the formation energy.", "The hull is built from a list of measured and predicted phases of these elements, in the same method. Most of those were relaxed by a learned potential and then loosely by DFT, which in a few left the potential's cell as it was.", "In our tests the cohesive energies of 22 transition metals missed by 0.4 eV per atom on average, and a compound carries its elements' errors in proportion.", "Without spin–orbit coupling, which lowers free atoms of Tl, Pb, Bi and Po, the cohesive energy is too high.", "The states at the Fermi level are averaged over about 0.1 eV.", "A label such as Nb1 counts that element's sites, in the structure's order.", "The formation energy is relative to rhombohedral Bi, bcc Nb and trigonal Se.", "Our list of phases has no other structure of this formula, so none was compared."], "caution": "Some of these results are doubtful; see the notes after them.", "structure": {"cell": {"a": 7.449, "b": 7.876, "c": 10.645}, "sites": [["Bi", "2a", 0, 0, 0], ["Nb", "4c", 0.1909, 0, 0.4281], ["Nb", "4d", 0, 0.2159, 0.6248], ["Se", "4c", 0.2499, 0, 0.6652], ["Se", "4c", 0.2759, 0, 0.1645], ["Se", "4d", 0, 0.2653, 0.3913], ["Se", "4d", 0, 0.3073, 0.8801]], "relaxed_in": "r²SCAN", "before_relaxation": {"source": "a calculated one from the Alexandria database", "space_group": "F-43m", "cell": {"a": 10.831}, "sites": [["Bi", "4a", 0, 0, 0], ["Nb", "16e", 0.3982, 0.3982, 0.3982], ["Se", "16e", 0.1461, 0.1461, 0.1461], ["Se", "16e", 0.6315, 0.6315, 0.6315]]}}, "values": {"formation_energy_eV_per_atom": -0.83, "energy_above_hull_meV_per_atom": 98, "cohesive_energy_eV_per_atom": 4.54, "band_gap_eV": 0.0, "states_at_fermi_level_per_eV_per_atom": 0.38, "unenhanced_sommerfeld_coefficient_mJ_per_K2_per_mol_of_atoms": 0.89, "density_g_per_cm3": 6.45, "volume_Å3_per_atom": 24.02, "magnetic_order": "ferromagnetic", "kind_of_order_is_decided_in_this_method": true, "net_moment_μB_per_formula_unit": 0.58, "formation_energy_with_spin_orbit_eV_per_atom": -0.818, "band_gap_with_spin_orbit_eV": 0.0, "dimensions_of_bonding": 3, "is_polar": true, "nearest_neighbours_Å": {"Nb–Se": 2.52, "Bi–Se": 2.7}, "neighbours": {"Bi": "4 Se (2 at 2.70 and 2 at 2.74 Å) [BiSe₄ tetrahedron, angles 99 to 124°]", "Nb1": "6 Se (3 at 2.56, 2 at 2.80 and 1 at 2.88 Å) and 3 Nb (1 at 2.84 and 2 at 3.05 Å) [NbSe₆ octahedron, uneven bonds, angles 66 to 110°]", "Nb2": "6 Se at 2.52 to 2.82 Å and 2 Nb at 3.05 Å [NbSe₆ octahedron, uneven bonds, angles 70 to 106°]", "Se1 and Se3": "3 Nb at 2.52 to 2.56 Å", "Se2": "1 Bi at 2.70 Å and 3 Nb (2 at 2.82 and 1 at 2.88 Å)", "Se4": "1 Bi at 2.74 Å, 3 Nb (2 at 2.80 and 1 at 2.81 Å) and 1 Se at 3.03 Å"}, "lowest_mixture_of_other_formulas": [{"formula": "NbSe2", "space_group": "P6_3/mmc", "share_of_atoms": 0.923, "formation_energy_eV_per_atom": -1.006, "structure_is_from": "the Materials Project"}, {"formula": "Bi", "share_of_atoms": 0.077}], "energy_above_that_mixture_meV_per_atom": 98}, "notes_on_the_results": {"notes": ["The crystal's relaxation began in space group F-43m with 13 atoms in the primitive cell, and didn't keep that symmetry.", "Through its 4 Se, Bi shares corners with 12 Nb. Through its 6 Se, each Nb shares edges with 6 Nb, and corners with 3 Bi.", "DFT often gives a metal weak moments that the real one lacks, so this one's may not be real.", "Its states at the Fermi level have no value with spin–orbit coupling, since the ground state and the further runs with it and without it don't all have the same net moment, which may or may not be the coupling's doing."]}, "run_times": {"relaxation_and_ground_state": ["The learned potential PET-MAD, first guess at the structure, which DFT may not use (13 atoms): 13 s on 4 vCPUs (AMD EPYC).", "Our DFT code, r²SCAN single point, 14 runs (13 atoms): from 14 s (5×5×5 k-mesh, light settings) to 2.8 min (4×4×4 k-mesh, spin-polarised, light settings) on 4 vCPUs (Intel Xeon), summing to 12 min.", "Our DFT code, r²SCAN single point, 9 runs (spin-polarised): from 16 s (13 atoms, 7×7×7 k-mesh) to 2.0 min (26 atoms, 108 k-points, light settings) on 16 vCPUs (Intel Xeon), summing to 8.3 min.", "Our DFT code, r²SCAN relaxation, 9 runs (spin-polarised): from 18 s (13 atoms, 5×5×5 k-mesh, 5 steps) to 2.9 min (13 atoms, 5×5×5 k-mesh, 12 steps) on 16 vCPUs, summing to 8.8 min.", "Our DFT code, r²SCAN single point with band energies (13 atoms, 432 k-points, bands at 153 k-points, spin-polarised): 1.7 min on 16 vCPUs (Intel Xeon).", "Our DFT code, r²SCAN single point with density of states (13 atoms, 4×4×4 k-mesh, 8×8×8 k-mesh for the density of states, spin-polarised): 30 s on 16 vCPUs (Intel Xeon).", "Our DFT code, r²SCAN+SOC single point with density of states (13 atoms, 4×4×4 k-mesh, 8×8×8 k-mesh for the density of states): 97 s on 16 vCPUs (Intel Xeon).", "Together these used 6.3 vCPU-hours."]}}